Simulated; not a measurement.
{"formula": "Sm3Rh4Sn13", "space_group": "Pm-3n", "property": "Mössbauer parameters", "of": {"nucleus": "119Sn"}, "method": {"name": "r²SCAN", "program": "our DFT code", "known_error": "In our tests its isomer shifts missed 27 measured ones by 0.12 mm/s on average, and its splittings were typically a quarter off, and too large for tin(II)."}, "notes": ["The parameters are for atoms at rest. Velocities are for the γ ray of 23.87 keV. The splitting has the sign of eQVzz, for the excited level's tabulated quadrupole moment Q of −132 mb (Stone, IAEA, INDC(NDS)-0833, 2021). A site's number counts its element's sites in the structure's order.", "The isomer shift is against CaSnO₃ or SnO₂, from the density at the nucleus by a straight line that is fitted to the measured shifts of 27 sites. How well it ranks similar crystals hasn't been tested. Any hyperfine field from the 4f moments of Sm is left out.", "Spin–orbit coupling is left out, which can move the gradients at and beside Sn. In our tests it moved some heavy elements' by next to nothing, and Bi's in Bi₂Se₃ by over half.", "The remaining notes are on the crystal's structure and ground state.", "Sm is calculated as trivalent, with its 4f electrons held in the core, so their moment and levels are left out. Its PAW file is pslibrary's, regenerated with an added f projector that was set by agreement with VASP.", "The ground state's values with spin–orbit coupling are our DFT code's without it, plus the changes that VASP finds in r²SCAN, since our DFT code can't add it with our PAW files that hold 4f electrons in the core."], "structure": {"cell": {"a": 9.714}, "sites": [["Sm", "6c", 0.25, 0, 0.5], ["Rh", "8e", 0.25, 0.25, 0.25], ["Sn", "2a", 0, 0, 0], ["Sn", "24k", 0, 0.1532, 0.3076]], "relaxed_in": "r²SCAN", "starting_structure": "a measured one from the Crystallography Open Database"}, "values": {"sites": {"Sn1": {"isomer_shift_mm_per_s": 2.68, "quadrupole_splitting_mm_per_s": 0}, "Sn2": {"isomer_shift_mm_per_s": 2.09, "quadrupole_splitting_mm_per_s": -1.78, "Vzz_1e21_V_per_m2": 20.0, "asymmetry": 0.69, "Vzz_axis": "at 90° to its shortest bond (to Rh)"}}, "mean_isomer_shift_mm_per_s": 2.13}, "ground_state": {"method": "r²SCAN", "program": "our DFT code", "energy_above_hull_meV_per_atom": 0, "magnetic_order_without_4f_moments": "none"}, "notes_on_the_results": {"notes": ["By Löwdin's projections, Sn1's valence shell holds 1.64 s and 2.37 p electrons; Sn2's valence shell holds 1.44 s and 2.61 p electrons, of which the p orbital along the axis of Vzz holds 0.74 electrons, and the two across it 0.93 each on average. These counts move charge from anions to cations, so they compare only between sites with like neighbours, and to about 0.03 electron. In our tests an imbalance of under 0.2 electron followed the gradient poorly. In a few test crystals an s electron was worth about +3.6 mm/s of shift, and a p electron −0.4."]}, "run_times": {"this_property": ["Our DFT code, r²SCAN single point with electric field gradients, 2 runs (40 atoms): 21 s (108 k-points) and 23 s (54 k-points) on 16 vCPUs (Intel Xeon).", "Our DFT code, r²SCAN single point (40 atoms, 5×5×5 k-mesh): 57 s on 16 vCPUs (Intel Xeon).", "Together these used 27 vCPU-minutes."]}}